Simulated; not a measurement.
{"formula": "Ti2Pt2GaSb", "space_group": "I-42d", "property": "band gap under pressure", "method": {"name": "r²SCAN, from cells of slightly less and more volume with the shape and atoms relaxed, at 0 K", "program": "dft", "known_error": "In our tests of r²SCAN on nine mostly stiff crystals without moments, the gap's dE/d ln V was on average 1.0 eV from the measured one and its dE/dP 7 meV per GPa, though a soft crystal's error per GPa can be many times that."}, "notes": ["The slopes leave out spin–orbit coupling, which can change them.", "The remaining notes are on the crystal's structure and ground state.", "In an intermetallic compound, boride, carbide or silicide of a transition metal, the gap in r²SCAN can be too wide as well as too narrow.", "With spin–orbit coupling a gap in r²SCAN is usually too narrow, so it needn't be nearer the real one than the gap without."], "caution": "Some of these results are doubtful; see the notes after them.", "values": {"gap_slope_with_pressure_meV_per_GPa": 5.7, "gap_slope_with_log_volume_eV": -0.87, "least_direct_gap_slope_with_log_volume_eV": -0.87, "hydrostatic_bulk_modulus_GPa": 152}, "structure": {"cell": {"a": 6.087, "c": 12.15}, "sites": [["Ti", "8c", 0, 0, 0.2438], ["Pt", "8d", 0.2412, 0.25, 0.125], ["Ga", "4a", 0, 0, 0], ["Sb", "4b", 0, 0, 0.5]], "relaxed_in": "r²SCAN", "starting_structure": "a calculated one from the Open Quantum Materials Database"}, "ground_state": {"method": "r²SCAN", "program": "dft", "energy_above_hull_meV_per_atom": 0, "band_gap_eV": 0.92, "band_gap_with_spin_orbit_eV": 0.81, "magnetic_order": "none"}, "notes_on_the_results": {"notes": ["With 2% less and more volume (steps of 0.02 in ln V), and the shape and atoms relaxed, the pressure changes by +3.19 and −2.90 GPa, which is a bulk modulus of 152 GPa. Each 1% of volume changes a by 0.33% and c by 0.35%.", "The r²SCAN gap changes by +17 meV when squeezed and by −18 meV when stretched, so dE/d ln V is −0.87 eV and dE/dP is 5.7 meV per GPa.", "The gap stays direct, so the least direct gap has nearly the same slope.", "A slope of under 1 eV in the volume is within the method's error, so even its sign is unsure."]}, "run_times": {"this_property": ["r²SCAN relaxation in a fixed cell, 5 runs (12 atoms, 200 k-points): from 12 s (1 step) to 16 s (3 steps) on 16 vCPUs (AMD EPYC), summing to 72 s.", "r²SCAN single point with band energies, 3 runs (12 atoms, 5×5×5 k-mesh, bands at 31 k-points): 26 to 28 s each on 4 vCPUs (AMD EPYC), summing to 80 s.", "Together these used 25 vCPU-minutes."]}}